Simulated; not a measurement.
{"formula": "Sc3Rh4Ga8", "space_group": "Fm-3m", "property": "relaxed structure and formation energy", "method": {"name": "r²SCAN", "program": "dft", "known_error": "On alloys and other crystals with few anions or none in our tests, it missed measured formation enthalpies by 0.05 eV per atom and volumes by 1.5% on average. Its competing phases and elements may have used any of our builds. Put on one zero, their energies agreed within 0.13 meV per atom in nine of ten, but about one magnetic run in fifty ended in another state."}, "notes": ["A learned potential took the relaxation's first steps, and DFT finished it. No distortion of lower symmetry was looked for, except any that an order of spins or orbitals brings, so the crystal may be unstable against one.", "The hull is built from a list of measured and predicted phases of these elements, in the same method. Most of those were relaxed by a learned potential and then loosely by DFT, which in a few left the potential's cell as it was.", "In our tests the cohesive energies of 22 transition metals missed by 0.4 eV per atom on average, and a compound carries its elements' errors in proportion.", "The states at the Fermi level are averaged over about 0.1 eV.", "A label such as Rh1 counts that element's sites, in the structure's order.", "The formation energy is relative to hcp Sc (ferromagnetic in r²SCAN, unlike the real metal; the moments lower that metal by about 40 meV per Sc atom), fcc Rh and α-Ga.", "Our list of phases has no other structure of this formula, so none was compared."], "values": {"formation_energy_eV_per_atom": -0.764, "energy_above_hull_meV_per_atom": 36, "cohesive_energy_eV_per_atom": 4.53, "band_gap_eV": 0.0, "states_at_fermi_level_per_eV_per_atom": 0.37, "unenhanced_sommerfeld_coefficient_mJ_per_K2_per_mol_of_atoms": 0.87, "density_g_per_cm3": 7.8, "volume_Å3_per_atom": 15.68, "magnetic_order": "none", "dimensions_of_bonding": 3, "is_polar": false, "nearest_neighbours_Å": {"Rh–Ga": 2.55, "Sc–Ga": 2.75, "Sc–Rh": 2.8}, "neighbours": {"Sc": "8 Ga (4 at 2.75 and 4 at 2.86 Å) and 6 Rh (1 at 2.80, 4 at 3.10 and 1 at 3.38 Å)", "Rh1": "6 Sc at 2.80 Å and 8 Ga at 3.15 Å", "Rh2": "8 Ga at 2.72 Å and 6 Sc at 3.38 Å", "Rh3": "8 Ga (4 at 2.55 and 4 at 2.66 Å) and 4 Sc at 3.10 Å", "Ga1": "4 Rh (3 at 2.55 and 1 at 3.15 Å), 3 Sc at 2.75 Å and 3 Ga at 2.81 Å", "Ga2": "4 Rh (3 at 2.66 and 1 at 2.72 Å), 6 Ga (3 at 2.81 and 3 at 3.14 Å) and 3 Sc at 2.86 Å"}, "shortest_distances_of_other_pairs_Å": {"Sc–Sc": 3.95}, "lowest_mixture_of_other_formulas": [{"formula": "Sc2Rh3Ga9", "space_group": "C2/c", "share_of_atoms": 0.594, "formation_energy_eV_per_atom": -0.7, "structure_is_from": "Alexandria"}, {"formula": "ScRh2Ga", "space_group": "Fm-3m", "share_of_atoms": 0.242, "formation_energy_eV_per_atom": -1.038, "structure_is_from": "the Materials Project"}, {"formula": "Sc3RhGa5", "space_group": "P-62m", "share_of_atoms": 0.164, "formation_energy_eV_per_atom": -0.812, "structure_is_by_analogy": true}], "energy_above_that_mixture_meV_per_atom": 36}, "structure": {"cell": {"a": 12.345}, "sites": [["Sc", "24e", 0.2265, 0, 0], ["Rh", "4a", 0, 0, 0], ["Rh", "4b", 0.5, 0.5, 0.5], ["Rh", "24d", 0, 0.25, 0.25], ["Ga", "32f", 0.1473, 0.1473, 0.1473], ["Ga", "32f", 0.373, 0.373, 0.373]], "relaxed_in": "r²SCAN", "before_relaxation": {"source": "a calculated one from the Alexandria database", "space_group": "Fm-3m", "cell": {"a": 12.458}, "sites": [["Sc", "24e", 0.2224, 0, 0], ["Rh", "4a", 0, 0, 0], ["Rh", "4b", 0.5, 0.5, 0.5], ["Rh", "24d", 0, 0.25, 0.25], ["Ga", "32f", 0.1501, 0.1501, 0.1501], ["Ga", "32f", 0.3743, 0.3743, 0.3743]]}}, "notes_on_the_results": {"notes": ["No lower state came from starting with parallel spins."]}, "run_times": {"relaxation_and_ground_state": ["The learned potential PET-MAD, first guess at the structure, which DFT may not use (30 atoms): 11 s on 4 vCPUs (AMD EPYC).", "r²SCAN single point, 4 runs (30 atoms): from 24 s (4×4×4 k-mesh, light settings) to 52 s (4×4×4 k-mesh, spin-polarised, light settings) on 4 vCPUs (Intel Xeon), summing to 2.9 min.", "r²SCAN single point (30 atoms, 6×6×6 k-mesh): 24 s on 16 vCPUs (Intel Xeon).", "r²SCAN relaxation (30 atoms, 5×5×5 k-mesh, 5 steps): 8 s on 16 vCPUs (AMD EPYC).", "r²SCAN single point with band energies (30 atoms, 5×5×5 k-mesh, bands at 32 k-points): 14 s on 16 vCPUs (Intel Xeon).", "Together these used 25 vCPU-minutes."]}}